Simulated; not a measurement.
{"formula": "AgRuH2Cl8", "space_group": "P-1", "property": "orbital make-up of the electronic states", "method": {"name": "r²SCAN+rVV10, with Löwdin's projections of the states", "program": "our DFT code", "known_error": "In our tests on 61 crystals, our DFT code and VASP agreed within 0.05 eV on a centre and 1 point on a share nine times in ten, but another choice of orbitals often changes a share by 10 to 60% of itself, and typically moves a centre by 0.1 eV, or by 0.3 for an early metal's d and 0.7 for a metal's p."}, "notes": ["Our DFT code projects the states on free atoms' orbitals, made orthogonal by Löwdin's method, and our own script averages over energy, so counts and shares are approximate.", "A shell's centre is the mean energy of the middle 80% of its filled states, over all its element's atoms, and its marks are the means around their 10% and 90% points. Its count includes its share of the bonds, so a formally empty shell has one too.", "Energies are from the valence-band top, and states are counted down to −12 eV, or −17 for Cl 3p. A shell may have gaps between its marks, so its centre is a mean and needn't be a level. Weight in a distant band can pull a mark far out, and the centre too.", "The shares of the highest filled and the lowest empty state are means over any states that are degenerate with them. Those within 0.3 eV can differ, since a flatter band nearby can outweigh that state.", "The rest of the states lies in shells that aren't named, such as most elements' outer s, or in no orbital, as between the atoms. Most metals' empty p shells aren't projected on, so their neighbours' counts and shares take in part of that weight.", "The remaining notes are on the crystal's structure and ground state.", "Without a U, the gap in r²SCAN+rVV10 of a compound with moments on an open d shell can be several times too narrow.", "r²SCAN+rVV10 can choose the wrong magnetic order, or give one to a crystal that really has none."], "caution": "The crystal's structure or ground state is in some doubt; see the notes after the results.", "values": {"filled_shells": {"Ag 4d": {"electrons_per_atom": 9.8, "centre_eV": -2.21, "lower_mark_eV": -3.8, "upper_mark_eV": -0.5}, "Ru 4d": {"electrons_per_atom": 6.1, "centre_eV": -3.99, "lower_mark_eV": -5.2, "upper_mark_eV": -1.0}, "H 1s": {"electrons_per_atom": 0.4, "centre_eV": -6.28, "lower_mark_eV": -6.4, "upper_mark_eV": -5.4}, "Cl 3p": {"electrons_per_atom": 5.3, "centre_eV": -2.73, "lower_mark_eV": -5.3, "upper_mark_eV": -0.9}}, "shares_within_0.3_eV_of_the_valence_band_top_percent": {"Cl 3p": 58, "Ag 4d": 39, "Ru 4d": 2, "the rest": 1}, "shares_within_0.3_eV_of_the_conduction_band_bottom_percent": {"Ru 4d": 51, "Cl 3p": 39, "Ag 4d": 7, "the rest": 2}, "shares_of_the_highest_filled_state_percent": {"Cl 3p": 57, "Ag 4d": 38, "Ru 4d": 4, "the rest": 1}, "shares_of_the_lowest_empty_state_percent": {"Ru 4d": 52, "Cl 3p": 35, "Ag 4d": 9, "the rest": 4}}, "structure": {"cell": {"a": 5.773, "b": 6.067, "c": 7.564, "alpha": 90.17, "beta": 89.15, "gamma": 85.74}, "sites": [["Ag", "1a", 0, 0, 0], ["Ru", "1b", 0, 0, 0.5], ["H", "2i", 0.2606, 0.3242, 0.2006], ["Cl", "2i", 0.231, 0.8161, 0.2851], ["Cl", "2i", 0.2369, 0.8423, 0.7161], ["Cl", "2i", 0.2284, 0.2949, 0.4832], ["Cl", "2i", 0.2738, 0.3193, 0.0262]], "relaxed_in": "r²SCAN+rVV10", "starting_structure": "a calculated one from the Alexandria database"}, "ground_state": {"method": "r²SCAN+rVV10", "program": "our DFT code", "energy_above_hull_meV_per_atom": 11, "magnetic_order": "antiferromagnetic"}, "notes_on_the_results": {"notes": ["The remaining notes are on the crystal's structure and ground state.", "The ground state leaves out spin–orbit coupling, which is strong on Ru, and can change or remove the moments, and with them the order and any gap."]}, "run_times": {"this_property": ["Our DFT code, r²SCAN+rVV10 single point with density of states (24 atoms, 4×4×4 k-mesh, 8×8×8 k-mesh for the density of states, spin-polarised): 4.0 min on 16 vCPUs (Intel Xeon)."]}}